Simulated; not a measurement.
{"film": "amorphous Ga–Zn oxide (Ga:Zn = 1:2)", "defect": "a doubly ionised oxygen vacancy", "series": "Oxygen vacancies in whole cells of amorphous In–Ga–Zn oxides, from film to film", "method": "Plane-wave PAW DFT in our DFT code, at the one k-point (¼, ¼, ¼) and at the film's own fixed lattice. r²SCAN found the structures, with the middle of a smooth cutoff at 330 eV in the searches and then at 540 eV. HSE06, DD-PBE0 and HISS are single points at those structures, at 510 eV. DD-PBE0 has 1/ε∞ = 0.302 of exact exchange, by the film's calculated ε∞, and HISS is a double range-separated hybrid. An even number of electrons was relaxed without spin, and then tested for a lower magnetic state in r²SCAN, but not in the hybrids. \"HSE06, relaxed\" has each structure converged again in HSE06. The search alone was at the k-point (½, ½, ½). A site is named by the metals about its O in the perfect film. A vacancy's site is the O's place that is left over when all O are matched to those by the least movement. The vacancy was relaxed at every O, and again with each near O halfway into it. Further starts came from a learned potential, which relaxed nine hard shakes at every O, and annealed the 16 lowest sites for 16 ps at up to 900 K. The neutral vacancy was relaxed at every O and about the lowest ionised forms, with metals drawn together, but had no anneal of its own, which may raise the level. A neutral form counts only if it keeps its electrons, though one that gives them to the conduction band may lie lower. A minimum or a hop wasn't kept if its atoms that move over 0.5 Å (16 or more, for a neutral form) form a chain across the cell, and so join their own images. A glass can relax for good when it's disturbed. So at low or limiting minima the defect was undone and the film relaxed, and any gain of over 0.05 eV was added back there, and at each minimum that is nearer to that film than to the first. That test can miss a gain, so a low site may still owe some of its depth to one. It can also find a gain that a form hadn't taken, which puts that form too high. A vacancy's O was put back in its own place and in other holes, 24 of them for the lowest sites. A minimum's chain across the cell was counted from the first film. But once the search had ended, up to two refused minima of charge +2 were tested further, if they lay over 0.05 eV under the lowest and had no chain as counted from a film that had relaxed for good. Each was kept if it stayed that low after more tests for a gain, and also after allowing for its change against plain vacancies in a cell four times as large. A gain that those tests found was also added back at any kept minimum that is nearer to its film than to every earlier one. The table's energies are r²SCAN single points at 540 eV on the search's structures. An O's lowest minimum may also be one that the search for hops came upon, and the low sites were searched hardest. The cell's lowest were relaxed again at 540 eV. A linear fit of ours, of the hybrids' energies to interatomic distances, then picked any further minima of charge +2 that a hybrid might put under the lowest, and up to three of those were converged too. One was passed over if it lay in another relaxed film, or if its own or a neighbour's undoing showed a gain in r²SCAN, or by that fit one of over half its depth in a hybrid. No value is the fit's. A formation energy has the Fermi level at the same method's conduction edge, with the atoms at rest, counts O from ½O₂ and H from ½H₂, and has Kumagai and Oba's correction for a charge's images, as the mean over the cell's converged structures at that charge. The level is the Fermi level at which the lowest forms that were found at the two charges tie, wherever they lie in the cell. It's counted from that edge, so one in the gap is negative. Lengths, charges and harmonic wavenumbers are r²SCAN's. In, Ga and Zn count as bonded to O within 2.65, 2.35 and 2.5 Å, and to H within 2.45, 2.2 and 2.25. A bond to O is broken or made if it passes that by 0.15 Å on both sides.", "film's_making": "The film is modelled by 7 cubic, periodic and stoichiometric cells of 156 atoms, with no surface and no hydrogen of their own. A learned potential cooled each from a melt, at 30 K/ps from 1,900 to 700 K, at no pressure. Most compositions were cooled more slowly, but those like this one then tend to crystallise. 1 more of this film's cells was dropped for beginning to crystallise. r²SCAN relaxed the cells to zero pressure, though a cube keeps a shear stress of about 1 GPa, and aged them: it put a vacancy (neutral, and +2) or a proton at each O, or a hydride beside each metal atom, relaxed, undid that and relaxed again, and kept any form that was over 0.04 eV lower with no O–O or metal–metal bond. A wider search can still find lower ones. A sputtered or ALD film isn't made so, and its structure may differ.", "known_errors": "In six cells of different compositions, r²SCAN's search for the ionised vacancy went on with more starts at every O, about 65% more hops and a longer anneal at 1,000 K, which lowered the lowest site in two, by 0.05 and 0.15 eV (2 and 10% of the long-range barrier). None of those cells was of lowered density. A minimum that is nearer to several relaxed films than to the first takes the greatest of their gains, which may be too much. At the search's own sites every method takes r²SCAN's gain, which the lowest has in about a third of the cells. Some of a site's depth in a hybrid may be a gain of the film's that r²SCAN lacks. The remaining tests were of defects at single sites in such films. Forms in five compositions were relaxed again in cells eight times as large, in r²SCAN at the lower cutoff and with no new search. Some bare vacancies then gave their electrons to the band, and fell by 0.4 to 1.5 eV (30% of r²SCAN's gap or more), so the small cell can hold forms that a film wouldn't. They were all three neutral ones whose filled level lay within 0.3 eV of the conduction edge, three of 13 from there to 0.7, and seven of nine at +1 within 0.6, but none of 13 deeper forms. With electrons kept at the defect, 39 levels moved by 0.05 eV (root mean square; 4% of that gap), and 81 formation energies by 0.06, but 20 others, in which more than five atoms move over 0.5 Å, by 0.18 (15%). At the same structures, 16 r²SCAN levels differed in VASP by 0.04 eV, and 40 formation energies by 0.07 (root mean squares; 3 and 5% of the gap). From each method's conduction edge, 29 levels lay on average 0.57 eV higher in r²SCAN than in the RPA with G₀W₀'s edge, and 0.40 higher in HSE06 (19 and 14% of G₀W₀'s gap). DD-PBE0's and HISS's differed from the RPA's by 2 and 5% of it (root mean squares), though their gaps are 17% wider.", "lab_check": "We found no measured thermodynamic level or formation energy of this defect in an amorphous film, so those and their trends with composition are unchecked. In crystalline ZnO, each method makes the vacancy deep, with no stable +1 charge, as is observed. Its filled level's depth there was 32% (1.0 eV) less than its absorption peak's energy in HSE06, which misses our bar of 0.8 eV, and 9 to 11% less in DD-PBE0 and HISS. With no bar set, 53 neutral vacancies' filled levels in amorphous InGaZnO₄ were compared with the mean optical depths of states in two sorts of transistor, which were put down to vacancies only by comparison with DFT. On average HSE06's were 17 and 31% too shallow, DD-PBE0's 36 and 13% too deep, and HISS's within 15%. HSE06's gap of amorphous InGaZnO₄ is 21% under measured ones, and DD-PBE0's and HISS's are 8 to 9% over.", "cell": {"name": "cell 3", "atoms": "Ga24 Zn48 O84", "side_Å": 12.61, "film's_density_g/cm³": 5.14, "defects_per_cm³": "5e+20"}, "table_in_r²SCAN": {"columns": "the O that was taken out and its metals; after a plain relaxation, the O whose place is vacant, the furthest move of an atom in Å and the energy; and the energy of the lowest minimum that was found with the first O's place vacant. Energies are in eV, over the table's lowest.", "rows": ["72 Ga2Zn 72 0.3 4.47 2.49", "73 Zn4 73 1.4 1.50 1.26", "74 Ga3 74 1.1 2.35 2.35", "75 Ga2Zn 75 0.3 4.51 4.51", "76 GaZn3 76 1.1 1.01 0.85", "77 GaZn2 77 0.9 0.16 0.06", "78 GaZn2 89 1.8 1.15 1.72", "79 GaZn2 79 1.6 1.13 1.13", "80 GaZn2 80 0.9 0.88 0.18", "81 GaZn3 81 1.3 1.33 1.08", "82 Ga2Zn 82 1.5 1.41 1.20", "83 Zn4 83 1.3 1.74 0.78", "84 GaZn3 84 1.1 0.68 0.56", "85 GaZn3 85 0.7 1.84 1.57", "86 GaZn3 86 1.2 2.10 0.82", "87 Zn3 87 1.4 1.21 1.18", "88 GaZn3 88 1.0 1.57 1.57", "89 GaZn3 89 1.2 0.06 0.06", "90 Ga2Zn 90 1.1 2.87 2.87", "91 GaZn3 91 1.0 1.55 1.55", "92 Zn4 128 1.4 0.26 0.79", "93 GaZn3 93 0.9 1.99 1.99", "94 Ga2Zn 94 0.7 2.19 1.48", "95 GaZn3 95 0.8 2.04 1.74", "96 GaZn3 96 1.3 1.27 1.08", "97 Ga2Zn 97 0.8 1.74 1.67", "98 GaZn3 98 1.5 0.52 0.02", "99 GaZn2 99 1.0 0.75 0.45", "100 GaZn3 100 1.0 1.29 1.29", "101 Ga3 101 1.3 0.57 0.41", "102 Ga2Zn 102 1.2 2.04 2.04", "103 Ga2Zn 103 0.9 1.96 0.37", "104 Ga2Zn2 104 1.1 2.18 1.85", "105 Ga2Zn2 105 1.3 1.14 0.00", "106 GaZn3 106 0.5 2.23 1.98", "107 GaZn2 107 1.0 1.27 1.27", "108 GaZn3 108 0.9 1.83 1.48", "109 GaZn3 109 0.9 0.76 0.76", "110 GaZn3 110 2.0 1.05 1.05", "111 Ga2Zn2 111 0.8 2.64 2.64", "112 Ga2Zn 112 1.2 1.83 1.36", "113 GaZn3 113 1.4 1.57 1.24", "114 GaZn3 114 0.9 2.50 2.14", "115 GaZn3 115 0.6 1.60 0.90", "116 Zn3 116 1.6 1.87 1.87", "117 GaZn2 117 0.9 1.06 0.67", "118 Ga2Zn 118 1.0 2.18 2.13", "119 Zn3 119 0.8 0.75 0.75", "120 Ga2Zn2 120 1.3 2.64 2.05", "121 Zn4 121 0.8 0.89 0.69", "122 Ga2Zn 122 1.2 1.53 1.37", "123 Zn4 123 1.0 0.46 0.46", "124 GaZn3 124 1.3 1.73 1.30", "125 Ga2Zn2 125 1.2 0.76 0.50", "126 GaZn2 126 1.1 1.19 1.09", "127 Zn4 127 0.6 0.40 0.40", "128 GaZn3 128 1.1 0.69 0.26", "129 GaZn2 129 1.1 1.77 1.77", "131 GaZn3 131 1.2 1.56 1.56", "132 GaZn3 132 1.3 2.64 2.49", "133 GaZn3 133 0.6 0.48 0.40", "134 Zn4 134 0.8 0.97 0.97", "135 GaZn3 135 1.1 2.09 1.93", "136 Zn4 136 1.0 3.00 3.00", "138 GaZn2 138 1.5 1.94 1.31", "139 GaZn2 139 0.9 1.34 1.26", "140 Zn4 140 0.9 0.54 0.50", "141 GaZn3 141 0.7 1.85 1.18", "142 GaZn3 142 0.9 2.01 1.40", "143 GaZn2 143 1.2 0.79 0.72", "144 Ga2Zn 144 1.1 1.39 1.18", "145 Ga2Zn 145 1.2 1.98 1.20", "146 GaZn2 146 1.1 1.03 0.20", "147 Ga2Zn2 147 0.9 0.87 0.56", "148 GaZn2 148 0.7 1.29 0.34", "149 GaZn3 125 1.6 2.57 none", "150 Zn4 150 1.0 0.85 0.00", "151 GaZn3 151 1.0 2.06 1.98", "152 GaZn2 152 0.8 1.03 0.55", "153 GaZn2 153 1.0 2.32 2.32", "154 GaZn2 154 1.0 1.62 1.62", "155 Ga2Zn 155 1.4 2.70 2.41"], "after_a_plain_relaxation": {"mean_eV": 1.56, "standard_deviation_eV": 0.82, "mean_by_metals_eV": {"Zn4": "1.06 at 10 sites", "GaZn2": "1.22 at 17 sites", "Zn3": "1.28 at 3 sites", "GaZn3": "1.55 at 30 sites", "Ga2Zn2": "1.70 at 6 sites", "Ga2Zn": "2.34 at 14 sites"}}}, "O_whose_plain_relaxation_failed_or_spanned_the_cell": {"Ga3": 1, "GaZn3": 1}, "cell's_gap_eV": {"r²SCAN": 1.33, "HSE06": 2.56, "DD-PBE0": 3.78, "HISS": 3.45, "HSE06, relaxed": 2.59}, "lowest_at_charge_+2": [{"site": "O 105 (Ga2Zn2)", "its_metals_in_the_perfect_film_(and_how_many_O_each_has)": "Ga at 1.86 Å (4 O), Ga at 1.86 Å (4 O), Zn at 2.19 Å (5 O), Zn at 2.40 Å (5 O)", "film's_change": {"furthest_move": "O by 1.70 Å", "move_over_0.5_Å": "6 O, 1 Ga and 4 Zn", "bonds_broken": "6 Zn–O", "bonds_made": "3 Ga–O and 4 Zn–O"}, "atoms_within_3.5_Å_xyz": "Ga -1.38 0.02 -0.56; O 0.13 1.02 -1.19; O -1.14 -0.17 1.26; Ga 0.56 -0.22 1.95; Zn 1.37 -0.48 -2.03; O 1.51 1.34 1.47; O -1.47 -1.72 -1.11; Zn 0.43 2.52 0.14; O 1.69 -1.67 1.65; O 2.99 -0.14 -1.11; O -2.95 0.88 -0.92; Zn 3.10 1.27 0.16", "formation_energy_eV": {"r²SCAN": 3.08, "HSE06": 3.43, "DD-PBE0": 4.51, "HISS": 4.4, "HSE06, relaxed": 3.47}}, {"site": "O 150 (Zn4)", "its_metals_in_the_perfect_film_(and_how_many_O_each_has)": "Zn at 1.91 Å (4 O), Zn at 1.94 Å (5 O), Zn at 2.02 Å (4 O), Zn at 2.05 Å (5 O)", "film's_change": {"furthest_move": "O by 1.63 Å", "move_over_0.5_Å": "13 O, 13 Zn and 1 Ga", "bonds_broken": "2 Ga–O and 13 Zn–O", "bonds_made": "1 Ga–O and 14 Zn–O"}, "atoms_within_3.5_Å_xyz": "Zn -0.97 0.21 -0.94; O -1.10 -1.01 0.65; O 0.68 0.17 -1.99; Zn -0.80 0.68 1.99; Zn 1.90 1.00 -0.77; Zn 0.10 -2.49 -0.24; O -1.10 2.26 -0.80; Zn 1.85 -0.66 1.89; O 0.38 2.26 1.71; O 1.82 -2.12 0.64; O 2.76 0.77 0.84; O 0.32 -0.46 3.11; O -2.59 -0.17 -1.90; O -0.92 -2.75 -1.91", "formation_energy_eV": {"r²SCAN": 3.08, "HSE06": 3.41, "DD-PBE0": 4.5, "HISS": 4.47, "HSE06, relaxed": 3.45}}, {"site": "O 98 (GaZn3)", "its_metals_in_the_perfect_film_(and_how_many_O_each_has)": "Ga at 1.85 Å (4 O), Zn at 2.07 Å (5 O), Zn at 2.09 Å (4 O), Zn at 2.31 Å (5 O)", "film's_change": {"furthest_move": "Zn by 2.21 Å", "move_over_0.5_Å": "7 Zn, 7 O and 1 Ga", "bonds_broken": "9 Zn–O", "bonds_made": "1 Ga–O and 7 Zn–O"}, "atoms_within_3.5_Å_xyz": "O -1.17 -1.23 -0.61; Zn 0.67 -1.95 -1.08; Ga -1.06 -1.74 1.24; Zn 2.48 0.51 0.42; O -1.40 1.98 -0.86; O 2.26 -1.26 -0.17; Zn -2.40 0.28 -1.14; Zn 0.35 2.18 -1.77; O 0.44 -1.72 2.28; O 2.32 1.67 -1.06; O -2.36 -0.81 2.11; O 2.44 0.97 2.18; Zn 1.25 -0.03 3.21", "formation_energy_eV": {"r²SCAN": 3.09}, "notes": ["Here or in a minimum beside it the film itself has relaxed for good, for which 0.26 eV, from the search, was added to every method's energy."]}], "lowest_at_charge_0,_from_204_starts": [{"site": "O 127 (Zn4)", "trapped_electrons": {"of_the_highest_filled_level": "Zn with 3 O has 15% (and gains 0.44 e), Zn with 3 O has 14% (and gains 0.41 e), Zn with 3 O has 13% (and gains 0.32 e)", "closest_of_those_metals": "Zn–Zn at 2.49 Å, against 3.18 in the perfect film"}, "film's_change": {"furthest_move": "Zn by 0.57 Å", "move_over_0.5_Å": "1 Zn", "bonds_broken": "2 Zn–O"}, "atoms_within_3.5_Å_xyz": "Zn 0.15 1.47 0.62; Zn 0.19 -0.90 1.39; Zn 1.62 -0.13 -0.59; O -1.99 1.31 0.06; O -0.53 -2.46 0.51; Zn -2.21 -0.07 -1.31; O 1.13 0.72 -2.40; O 1.76 -1.88 -1.44; O -1.54 -0.29 2.56; Zn -0.01 -2.72 -1.34; O 0.17 3.01 -0.61; Ga -2.81 0.25 1.37; O -1.50 -1.53 -2.31; O 0.19 2.37 2.32; Ga 0.25 2.39 -2.38; O 1.39 -1.56 2.69; O -3.18 -1.23 0.32", "formation_energy_eV": {"r²SCAN": 2.83, "HSE06": 2.71, "DD-PBE0": 2.81, "HISS": 3.01, "HSE06, relaxed": 2.7}}, {"site": "O 87 (Zn3)", "trapped_electrons": {"of_the_highest_filled_level": "Zn with 3 O has 13% (and gains 0.45 e), Zn with 3 O has 13% (and gains 0.36 e), Zn with 3 O has 12% (and gains 0.38 e)", "closest_of_those_metals": "Zn–Zn at 2.50 Å, against 3.16 in the perfect film"}, "film's_change": {"furthest_move": "O by 1.22 Å", "move_over_0.5_Å": "1 O and 1 Zn", "bonds_broken": "3 Zn–O"}, "atoms_within_3.5_Å_xyz": "Zn -1.16 0.13 -0.80; Zn -0.27 -0.05 1.52; Zn 0.88 -1.37 -0.36; O -0.52 1.55 -1.87; O 1.56 0.24 2.38; O -1.60 1.39 2.21; O -1.95 -1.08 -2.10; O 2.88 -1.04 -0.36; O -2.95 1.10 -0.05; O -0.79 -1.64 2.67; O 0.98 -2.44 -1.98; O 0.76 -3.22 0.71", "formation_energy_eV": {"r²SCAN": 3.07, "HSE06": 2.94, "DD-PBE0": 3.03, "HISS": 3.24, "HSE06, relaxed": 2.93}}], "level_(+2/0)_from_the_conduction_edge_eV": {"r²SCAN": -0.12, "HSE06": -0.3, "DD-PBE0": -0.78, "HISS": -0.61, "HSE06, relaxed": -0.32}, "methods_agree_on_its_sign": true, "notes": ["The defect was undone at 47 minima of charge +2, and gains of up to 0.30 eV were added back at 25 of all 517."], "run_times": ["rough r²SCAN relaxations of a search, in our DFT code, 66 runs (155 to 156 atoms): 56 to 980 s each on 4 vCPUs (AMD EPYC, Intel Xeon).", "relaxations with a learned potential, and not DFT, 2 runs (155 atoms): 34 to 68 s each on one shared H100.", "rough r²SCAN relaxations of a search, in our DFT code, 17 runs (155 atoms): 16 to 35 s each on one H200.", "anneals by molecular dynamics, and relaxations with a learned potential, and not DFT, 2 runs (155 atoms): 222 to 237 s each on one shared H100.", "r²SCAN single points at the search's sites, with the search for lower states, in our DFT code, 4 runs (155 atoms): 4,186 to 7,469 s each on 8 vCPUs (AMD EPYC, AMD EPYC 9755).", "r²SCAN single points at the search's sites, with the search for lower states, in our DFT code, 2 runs (155 atoms): 71 to 73 s each on one H100.", "rough r²SCAN relaxations of a search, in our DFT code, 26 runs (155 atoms): 255 to 908 s each on 8 vCPUs (AMD EPYC, AMD EPYC 9755).", "r²SCAN relaxation and single point, in our DFT code, 12 runs (155 to 156 atoms): 144 to 658 s each on 8 vCPUs (AMD EPYC, AMD EPYC 9755, Intel Xeon).", "single points in HSE06, DD-PBE0, HISS, with the search for lower states, in our DFT code, 11 runs (155 to 156 atoms): 35 to 68 s each on one H100.", "HSE06 relaxation and single point, in our DFT code, 8 runs (155 to 156 atoms): 18 to 29 s each on one H100.", "single points in r²SCAN, HSE06, DD-PBE0, HISS, with the search for lower states, in our DFT code (156 atoms): 112 s on one H100.", "single points in HSE06, with the search for lower states, in our DFT code (156 atoms): 38 s on one H100.", "single points in HSE06, DD-PBE0, HISS, with the search for lower states, in our DFT code, 13 runs (155 atoms): 1,053 to 1,556 s each on 16 vCPUs (AMD EPYC 9755).", "the whole cell's rough r²SCAN force constants, by finite differences, in our DFT code, 9 runs (155 atoms): 98 to 159 s each on one H100.", "the whole cell's rough r²SCAN force constants, by finite differences, in our DFT code, 12 runs (155 atoms): 2,815 to 5,031 s each on 16 vCPUs (AMD EPYC 9755).", "HSE06 relaxation and single point, in our DFT code, 4 runs (155 atoms): 543 to 728 s each on 16 vCPUs (AMD EPYC 9755).", "r²SCAN saddle search and single point, in our DFT code, 12 runs (155 atoms): 201 to 914 s each on 8 vCPUs (AMD EPYC, AMD EPYC 9755, Intel Xeon).", "HSE06 saddle search and single point, in our DFT code, 6 runs (155 atoms): 485 to 1,481 s each on 16 vCPUs (AMD EPYC 9755, AMD EPYC 9R45).", "HSE06 saddle search and single point, in our DFT code, 5 runs (155 atoms): 22 to 36 s each on one H100.", "the molecule O₂ in each method, in our DFT code (2 atoms): 43 s on one H200."]}